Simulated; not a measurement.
{"formula": "LiSr2(CN2)Br3", "space_group": "Fd-3m", "property": "band gap under pressure", "method": {"name": "r²SCAN, from cells of slightly less and more volume with the shape and atoms relaxed, at 0 K", "program": "dft", "known_error": "In our tests of r²SCAN on nine mostly stiff crystals without moments, the gap's dE/d ln V was on average 1.0 eV from the measured one and its dE/dP 7 meV per GPa, though a soft crystal's error per GPa can be many times that."}, "notes": ["The remaining notes are on the crystal's structure and ground state.", "The gap in r²SCAN is typically 20 to 30% too narrow, by our tests."], "values": {"gap_slope_with_pressure_meV_per_GPa": 85.6, "gap_slope_with_log_volume_eV": -3.49, "least_direct_gap_slope_with_log_volume_eV": -3.5, "hydrostatic_bulk_modulus_GPa": 40.8}, "structure": {"origin_choice": 2, "cell": {"a": 14.632}, "sites": [["Li", "16c", 0, 0, 0], ["Sr", "32e", 0.2783, 0.2783, 0.2783], ["C", "16d", 0.5, 0.5, 0.5], ["N", "32e", 0.4517, 0.4517, 0.4517], ["Br", "48f", 0.3211, 0.125, 0.125]], "relaxed_in": "r²SCAN", "starting_structure": "a calculated one from the Materials Project"}, "ground_state": {"method": "r²SCAN", "program": "dft", "energy_above_hull_meV_per_atom": 0, "band_gap_eV": 4.69, "magnetic_order": "none"}, "notes_on_the_results": {"notes": ["With 2% less and more volume (steps of 0.02 in ln V), and the shape and atoms relaxed, the pressure changes by +0.85 and −0.78 GPa, which is a bulk modulus of 40.8 GPa.", "The r²SCAN gap changes by +71 meV when squeezed and by −69 meV when stretched, so dE/d ln V is −3.49 eV and dE/dP is 85.6 meV per GPa.", "The gap stays direct, so the least direct gap has nearly the same slope."]}, "run_times": {"this_property": ["r²SCAN relaxation in a fixed cell, 3 runs (36 atoms, 4×4×4 k-mesh): from 12 s (2 steps) to 19 s (4 steps) on 16 vCPUs (AMD EPYC), summing to 50 s.", "r²SCAN single point with band energies, 3 runs (36 atoms, 16 k-points, bands at 16 k-points): 9 to 14 s each on 16 vCPUs (AMD EPYC), summing to 33 s.", "Together these used 22 vCPU-minutes."]}}